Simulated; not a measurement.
{"formula": "Ag3AuSeS", "space_group": "I2_13", "property": "orbital make-up of the electronic states", "method": {"name": "r²SCAN, with Löwdin's projections of the states", "program": "our DFT code", "known_error": "In our tests on 61 crystals, our DFT code and VASP agreed within 0.05 eV on a centre and 1 point on a share nine times in ten, but another choice of orbitals often changes a share by 10 to 60% of itself, and typically moves a centre by 0.1 eV, or by 0.3 for an early metal's d and 0.7 for a metal's p."}, "notes": ["Our DFT code projects the states on free atoms' orbitals, made orthogonal by Löwdin's method, and our own script averages over energy, so counts and shares are approximate.", "A shell's centre is the mean energy of the middle 80% of its filled states, over all its element's atoms, and its marks are the means around their 10% and 90% points. Its count includes its share of the bonds, so a formally empty shell has one too.", "Energies are from the valence-band top, and states are counted down to −12 eV, or −17 for Se 4p and S 3p. A shell may have gaps between its marks, so its centre is a mean and needn't be a level. Weight in a distant band can pull a mark far out, and the centre too.", "The shares of the highest filled and the lowest empty state are means over any states that are degenerate with them. Those within 0.3 eV can differ, since a flatter band nearby can outweigh that state.", "These states are calculated without spin–orbit coupling, which would split Au 5d and Se 4p.", "The remaining notes are on the crystal's structure and ground state.", "r²SCAN puts Cu's and Ag's filled d levels too high, so such a compound's gap is typically 0.6 to 1.1 eV too narrow, and can close."], "caution": "Some of these results are doubtful; see the notes after them.", "structure": {"cell": {"a": 9.905}, "sites": [["Ag", "12b", 0.3694, 0, 0.25], ["Ag", "12b", 0.8633, 0, 0.25], ["Au", "8a", 0.1245, 0.1245, 0.1245], ["Se", "8a", 0.4808, 0.4808, 0.4808], ["S", "8a", 0.2622, 0.2622, 0.2622]], "relaxed_in": "r²SCAN", "starting_structure": "a calculated one from the Materials Project"}, "values": {"filled_shells": {"Ag 4d": {"electrons_per_atom": 9.9, "centre_eV": -3.78, "lower_mark_eV": -5.1, "upper_mark_eV": -2.3}, "Au 5d": {"electrons_per_atom": 9.6, "centre_eV": -3.97, "lower_mark_eV": -5.7, "upper_mark_eV": -2.2}, "Se 4p": {"electrons_per_atom": 4.8, "centre_eV": -3.15, "lower_mark_eV": -5.8, "upper_mark_eV": -0.6}, "S 3p": {"electrons_per_atom": 4.9, "centre_eV": -3.43, "lower_mark_eV": -6.0, "upper_mark_eV": -0.7}}, "shares_within_0.3_eV_of_the_valence_band_top_percent": {"Se 4p": 34, "S 3p": 28, "Ag 4d": 26, "Au 5d": 6, "the rest": 6}, "shares_within_0.3_eV_of_the_conduction_band_bottom_percent": {"Au 5d": 11, "Se 4p": 9, "S 3p": 7, "Ag 4d": 3, "the rest": 70}, "shares_of_the_highest_filled_state_percent": {"S 3p": 33, "Se 4p": 33, "Ag 4d": 27, "Au 5d": 4, "the rest": 3}, "shares_of_the_lowest_empty_state_percent": {"Au 5d": 16, "Se 4p": 5, "S 3p": 3, "Ag 4d": 1, "the rest": 75}}, "ground_state": {"method": "r²SCAN", "program": "our DFT code", "energy_above_hull_meV_per_atom": 5, "magnetic_order": "none"}, "notes_on_the_results": {"notes": ["The rest of the states lies in shells that aren't named, such as most elements' outer s, or in no orbital, as between the atoms. At the conduction-band bottom it is so large that the named shells are a poor description. Most metals' empty p shells aren't projected on, so their neighbours' counts and shares take in part of that weight."]}, "run_times": {"this_property": ["Our DFT code, r²SCAN single point with density of states (24 atoms, 4×4×4 k-mesh, 8×8×8 k-mesh for the density of states): 65 s on 16 vCPUs (AMD EPYC)."]}}